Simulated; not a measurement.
{"formula": "InSnVBr6", "space_group": "P312", "property": "band gap", "method": {"name": "HSE06, without phonons or spin–orbit coupling", "program": "dft", "known_error": "In our tests on 44 magnetic insulators of 3d metals, HSE06 missed the measured gap, mostly an edge of absorption, by 0.7 eV on average, and was usually too wide."}, "notes": ["Whether the gap is direct is judged in the zone of the magnetic cell, which is twice as large as the crystal's primitive cell and folds its bands.", "HSE06 can hold up moments and open a false gap in a compound that is really a metal, as many with one d electron or a mixed valence are.", "HSE06 with spin–orbit coupling isn't set up here for magnets.", "Spin–orbit coupling, which is left out, may change this gap.", "The remaining notes are on the crystal's structure and ground state.", "r²SCAN+U+rVV10 can choose the wrong magnetic order, or give one to a crystal that really has none."], "structure": {"cell": {"a": 7.031, "c": 6.79}, "sites": [["In", "1a", 0, 0, 0], ["Sn", "1d", "1/3", "2/3", 0.5], ["V", "1f", "2/3", "1/3", 0.5], ["Br", "6l", 0.3747, 0.0225, 0.7258]], "relaxed_in": "r²SCAN+U+rVV10 (U = 1 eV on V)", "starting_structure": "a calculated one from the Alexandria database"}, "values": {"band_gap_eV": 0.43, "gap_type": "indirect", "least_direct_gap_eV": 0.69, "band_gap_with_spin_orbit_eV": null, "sizes_of_the_largest_moments_within_atomic_spheres_μB": {"V": 2.44, "Sn": 0.17}}, "ground_state": {"method": "r²SCAN+U+rVV10", "program": "dft", "energy_above_hull_meV_per_atom": 118, "band_gap_eV": 0.13, "band_gap_with_spin_orbit_eV": 0.11, "magnetic_order": "antiferromagnetic"}, "run_times": {"this_property": ["HSE06 single point with band energies, 3 runs (18 atoms, 18 k-points, spin-polarised): from 72 s (bands at 6 k-points) to 2.8 min (bands at 20 k-points) on 32 vCPUs (Intel Xeon), summing to 5.2 min.", "PBEsol+U single point, 2 runs (18 atoms, 4 k-points, spin-polarised): 9 to 12 s each on 4 vCPUs (Intel Xeon).", "PBEsol+U search for the lowest filling of the orbitals (18 atoms, 4 k-points, spin-polarised, light settings): 9 s on 4 vCPUs (Intel Xeon).", "Together these used 2.8 vCPU-hours."]}}